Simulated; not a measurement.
{"material": "amorphous SiO₂/largely crystalline HfO₂ with an oxide layer of 75% Ga and 25% Sn", "family": "dipole layers between amorphous silica and largely crystalline hafnia", "design": {"dopant": "Ga", "codopant": "Sn", "share": 25}, "added_cations_1e14_per_cm2": {"Ga": 5.44, "Sn": 1.81}, "method": "Learned potentials made this structure. NEP89 quenched the two films, and PET-MAD relaxed them, and then, with every mass set to 25 u, melted the middle of the stack at 5000 K, held it at 3200 K for 4.5 ps, cooled it to 1400 K in 9 ps and then to 100 K, and relaxed it. r²SCAN at 500 eV (PAW, Γ point, dipole correction) then relaxed it for up to 12 steps, towards 0.12 eV/Å. Atoms tagged 0 stayed where the potentials put them, and those tagged 2 moved as one body. The undoped stacks' and crystalline oxides' values were calculated beforehand in the DFT code, with the same PAW files. A threshold shift is the vacuum step of a blank, which is the same stack with a layer of HfO₂, less this stack's.", "check_against_measurements": "This method missed its check: for six elements, differences between mean shifts were 0.32 V off, where 0.25 was allowed and predicting no change gives 0.44. That supports a large change's direction, and not its size. The other quantities are unchecked. No measured shift was compared for Ga. No measured shift was compared for Sn.", "limits": "There is no silicon channel, gate metal or fixed charge, and the layer was put at the interface by hand. The potentials have no explicit long-range electrostatics. PET-MAD's energies favour large dipoles more than r²SCAN's do, so it probably exaggerates differences between layers. The slab's free faces can set its gap. The melt's height is fixed by an assumed volume for each oxide, which the added thickness mostly repeats.", "note": "This is one small glass. Its step scatters from glass to glass by 0.6 to 1.2 V, depending on the layer, so only the mean of many is a prediction. A state's shares are as the DFT code divides it among the atoms, and another division would give other shares.", "zero_of_the_shifts": "The blank only adds HfO₂ to HfO₂, which should shift nothing, yet its vacuum step lies 0.26 ± 0.05 V from that of the stack with no layer, for an unknown cause. So the zero of these shifts is unsure by about that much, and those from the blank were mostly more negative than the measured ones.", "threshold_shift_of_all_cells_V": {"mean": 0.078, "standard_error": 0.067, "cells": 119, "mean_from_the_stack_with_no_layer": 0.344}, "r2SCAN": {"vacuum_step_hafnia_less_silica_eV": -1.509, "slab_gap_eV": 3.407, "highest_filled_state_shares": {"O": 0.95, "Si": 0.0, "Hf": 0.05, "Ga": 0.0, "Sn": 0.0}, "lowest_empty_state_shares": {"O": 0.57, "Si": 0.03, "Hf": 0.09, "Ga": 0.08, "Sn": 0.22}, "threshold_shift_V": -0.414, "largest_force_left_eV_per_angstrom": 0.116, "dopants": {"Ga": {"effective_coordination_number": 4.02, "oxygen_bond_angstrom": 1.865, "share_of_its_oxygens_on_Si": 0.52, "share_of_its_oxygens_on_Hf": 0.48}, "Sn": {"effective_coordination_number": 4.8, "oxygen_bond_angstrom": 2.005, "share_of_its_oxygens_on_Si": 0.2, "share_of_its_oxygens_on_Hf": 0.6}}, "Si_O_Si_bridges": 40, "oxygens_on_one_Si": 16, "O_O_bonds": 0}, "structure_from_the_learned_potentials": {"cell_angstrom": [10.5, 10.5, 29.0], "elements": "O O O O O Si O Si O O O O Si O Si O Si O Si O O O O Si O Si Si Si O Si O O O Si O Si Si O Si Si O O Si O O Si O Si O O O O O O O Si Si O O O O Si O O O O O O Si O O Si O O O O Hf O Hf Hf Hf Hf O O O O O O O Hf O O O O O O Hf O Hf Hf O O O O O O Hf O O O O Hf O Hf O O O Hf O Hf O O O O Hf O O O O O Hf Hf Hf O O Hf Hf O O Hf O Hf Hf Hf Ga Ga O O O Ga Ga O O O Sn Ga O Ga Sn O O O O O O", "tags": "111010001010100110011111111010010001111111010010001100111010000001000010112111222221212221211121221211112122112121212222221122122212111112112112111111111111111111111", "positions_angstrom": [[2.918, 9.543, 12.503], [2.334, 7.755, 10.011], [5.718, 5.8, 15.306], [7.817, 4.798, 8.1], [9.035, 0.522, 15.731], [1.522, 1.25, 6.349], [5.402, 3.393, 7.843], [4.64, 0.647, 6.48], [7.202, 10.051, 13.406], [2.52, 8.545, 5.529], [4.056, 4.78, 9.851], [1.077, 5.396, 6.829], [4.715, 0.552, 9.648], [9.558, 6.74, 8.061], [8.636, 4.002, 6.943], [9.656, 0.73, 9.347], [0.945, 7.341, 10.746], [3.071, 0.876, 6.235], [10.462, 2.067, 8.702], [5.484, 8.151, 11.009], [6.95, 8.574, 15.936], [7.56, 6.895, 9.687], [5.234, 1.566, 12.796], [10.474, 4.365, 10.754], [1.005, 0.069, 13.726], [9.05, 3.267, 13.259], [4.343, 0.223, 16.434], [1.106, 8.886, 6.246], [6.009, 5.607, 11.425], [4.436, 5.568, 5.848], [0.708, 10.421, 5.786], [10.351, 8.448, 10.137], [4.964, 9.688, 5.846], [10.241, 6.297, 6.641], [1.336, 2.779, 5.743], [8.27, 8.967, 12.736], [4.424, 5.183, 11.388], [9.258, 8.628, 13.965], [4.066, 2.257, 11.947], [10.032, 10.045, 10.437], [3.545, 6.351, 12.063], [9.063, 4.861, 10.198], [2.011, 4.146, 6.376], [6.099, 0.302, 10.473], [1.316, 8.785, 7.873], [4.153, 4.334, 8.327], [0.462, 3.041, 9.936], [5.995, 3.208, 6.318], [0.04, 7.7, 5.863], [4.352, 5.691, 7.468], [10.204, 2.769, 14.38], [1.53, 8.256, 15.252], [7.597, 3.036, 6.213], [9.241, 5.176, 5.974], [3.389, 10.016, 9.613], [1.855, 0.306, 12.34], [6.667, 7.048, 11.032], [9.753, 3.099, 7.684], [7.695, 7.56, 12.213], [5.626, 4.54, 5.453], [3.855, 8.33, 7.768], [4.02, 8.399, 6.138], [4.667, 7.1, 5.402], [5.421, 1.825, 5.714], [1.115, 1.322, 7.894], [0.892, 0.147, 11.085], [2.792, 3.655, 7.729], [5.012, 0.698, 8.064], [2.661, 8.774, 8.79], [3.067, 4.83, 5.334], [5.645, 2.849, 19.27], [8.626, 5.834, 9.029], [2.465, 2.905, 19.533], [5.636, 3.516, 16.305], [2.291, 1.877, 23.665], [3.536, 6.739, 16.422], [4.288, 9.296, 19.418], [0.959, 4.859, 17.575], [7.54, 8.275, 23.238], [2.289, 5.688, 22.143], [0.54, 8.276, 23.241], [0.54, 3.024, 23.24], [7.541, 6.802, 21.85], [9.296, 0.165, 20.077], [0.54, 9.526, 21.656], [0.346, 0.016, 18.022], [0.541, 1.553, 21.85], [5.791, 7.13, 23.664], [0.541, 4.276, 21.658], [5.217, 7.685, 15.773], [9.288, 9.569, 23.611], [3.774, 4.783, 17.866], [2.753, 4.119, 15.217], [6.262, 8.183, 19.197], [9.289, 1.877, 23.664], [8.056, 2.962, 17.076], [4.041, 8.274, 23.241], [7.539, 1.552, 21.85], [6.207, 2.091, 17.612], [5.789, 5.688, 22.142], [0.943, 7.741, 18.427], [2.188, 5.441, 19.972], [5.814, 5.552, 20.011], [7.579, 5.858, 17.457], [2.29, 7.128, 23.666], [8.878, 8.171, 19.408], [5.789, 0.439, 22.14], [9.29, 7.128, 23.666], [5.736, 0.145, 20.012], [0.008, 2.488, 18.896], [4.038, 4.274, 21.659], [0.204, 9.158, 19.518], [7.54, 9.525, 21.654], [2.433, 6.508, 18.114], [4.038, 9.524, 21.657], [5.862, 0.685, 15.987], [2.288, 9.57, 23.614], [2.289, 0.439, 22.141], [0.54, 6.803, 21.851], [9.29, 0.44, 22.139], [5.79, 1.879, 23.665], [5.789, 4.32, 23.616], [7.608, 0.586, 18.052], [9.321, 5.447, 19.934], [7.54, 3.024, 23.241], [4.04, 1.552, 21.851], [8.101, 4.217, 14.174], [4.04, 6.801, 21.854], [7.538, 4.275, 21.657], [2.287, 4.319, 23.617], [7.514, 6.476, 19.29], [9.29, 5.689, 22.142], [7.522, 9.735, 19.586], [0.834, 1.985, 16.473], [0.92, 7.574, 12.334], [1.938, 1.429, 18.394], [4.24, 4.128, 19.622], [9.289, 4.318, 23.614], [2.404, 10.4, 19.691], [7.295, 4.604, 15.935], [5.79, 9.57, 23.614], [0.489, 4.338, 19.526], [0.93, 4.058, 15.703], [4.04, 3.024, 23.242], [6.79, 0.983, 12.073], [0.13, 1.062, 14.926], [3.242, 0.233, 15.306], [4.133, 3.841, 12.228], [4.449, 9.287, 17.225], [7.395, 10.181, 15.309], [2.737, 9.258, 14.403], [3.574, 7.558, 19.301], [3.944, 1.309, 17.603], [2.588, 1.723, 12.426], [9.392, 1.422, 17.608], [4.109, 8.068, 12.167], [0.857, 5.719, 10.521], [4.193, 4.837, 16.051], [0.243, 7.359, 14.144], [10.128, 4.038, 12.288], [4.409, 8.32, 14.091], [8.24, 2.087, 12.527], [8.822, 9.925, 11.527], [4.112, 1.917, 10.342], [0.008, 5.609, 14.901]]}, "structure_after_r2SCAN": {"cell_angstrom": [10.5, 10.5, 29.0], "elements": "O O O O O Si O Si O O O O Si O Si O Si O Si O O O O Si O Si Si Si O Si O O O Si O Si Si O Si Si O O Si O O Si O Si O O O O O O O Si Si O O O O Si O O O O O O Si O O Si O O O O Hf O Hf Hf Hf Hf O O O O O O O Hf O O O O O O Hf O Hf Hf O O O O O O Hf O O O O Hf O Hf O O O Hf O Hf O O O O Hf O O O O O Hf Hf Hf O O Hf Hf O O Hf O Hf Hf Hf Ga Ga O O O Ga Ga O O O Sn Ga O Ga Sn O O O O O O", "tags": "111010001010100110011111111010010001111111010010001100111010000001000010112111222221212221211121221211112122112121212222221122122212111112112112111111111111111111111", "positions_angstrom": [[2.928, 9.402, 12.443], [2.363, 7.742, 10.011], [5.753, 5.513, 15.246], [7.817, 4.798, 8.1], [9.032, 0.268, 15.638], [1.522, 1.25, 6.349], [5.402, 3.393, 7.843], [4.64, 0.647, 6.48], [7.226, 9.934, 13.343], [2.52, 8.545, 5.529], [4.05, 4.72, 9.859], [1.077, 5.396, 6.829], [4.73, 0.512, 9.64], [9.558, 6.74, 8.061], [8.636, 4.002, 6.943], [9.667, 0.716, 9.344], [0.966, 7.291, 10.712], [3.071, 0.876, 6.235], [10.462, 2.067, 8.702], [5.463, 8.073, 10.957], [6.955, 8.271, 15.813], [7.529, 6.87, 9.65], [5.308, 1.498, 12.797], [10.493, 4.356, 10.726], [1.029, -0.122, 13.666], [9.104, 3.126, 13.156], [4.352, -0.094, 16.365], [1.106, 8.886, 6.246], [6.002, 5.537, 11.417], [4.436, 5.568, 5.848], [0.708, 10.421, 5.786], [10.386, 8.406, 10.106], [4.964, 9.688, 5.846], [10.241, 6.297, 6.641], [1.336, 2.779, 5.743], [8.296, 8.858, 12.673], [4.422, 5.089, 11.396], [9.257, 8.472, 13.913], [4.112, 2.168, 11.972], [10.057, 10.004, 10.4], [3.516, 6.246, 12.045], [9.074, 4.886, 10.217], [2.011, 4.146, 6.376], [6.117, 0.211, 10.443], [1.316, 8.785, 7.873], [4.153, 4.334, 8.327], [0.472, 3.029, 9.924], [5.995, 3.208, 6.318], [0.04, 7.7, 5.863], [4.352, 5.691, 7.468], [10.236, 2.546, 14.246], [1.516, 8.002, 15.188], [7.597, 3.036, 6.213], [9.241, 5.176, 5.974], [3.381, 10.014, 9.611], [1.893, 0.183, 12.308], [6.645, 6.977, 10.995], [9.753, 3.099, 7.684], [7.692, 7.463, 12.163], [5.626, 4.54, 5.453], [3.855, 8.33, 7.768], [4.02, 8.399, 6.138], [4.667, 7.1, 5.402], [5.421, 1.825, 5.714], [1.115, 1.322, 7.894], [0.914, 0.103, 11.056], [2.792, 3.655, 7.729], [5.012, 0.698, 8.064], [2.661, 8.774, 8.79], [3.067, 4.83, 5.334], [5.648, 2.444, 19.158], [8.626, 5.834, 9.029], [2.483, 2.516, 19.425], [5.681, 3.197, 16.208], [2.352, 1.38, 23.57], [3.549, 6.42, 16.33], [4.336, 8.874, 19.34], [0.993, 4.499, 17.506], [7.601, 7.777, 23.143], [2.35, 5.191, 22.048], [0.601, 7.778, 23.146], [0.601, 2.527, 23.145], [7.602, 6.304, 21.755], [9.344, -0.255, 19.98], [0.6, 9.029, 21.561], [0.37, -0.35, 17.89], [0.602, 1.056, 21.755], [5.852, 6.632, 23.569], [0.602, 3.779, 21.563], [5.205, 7.398, 15.677], [9.349, 9.071, 23.516], [3.826, 4.414, 17.754], [2.757, 3.855, 15.127], [6.314, 7.776, 19.084], [9.35, 1.38, 23.569], [8.09, 2.638, 16.982], [4.102, 7.777, 23.146], [7.6, 1.055, 21.755], [6.252, 1.753, 17.497], [5.85, 5.191, 22.047], [1.003, 7.362, 18.333], [2.259, 5.026, 19.88], [5.881, 5.115, 19.914], [7.673, 5.513, 17.388], [2.351, 6.631, 23.571], [8.942, 7.77, 19.303], [5.85, -0.058, 22.045], [9.351, 6.63, 23.571], [5.791, -0.29, 19.928], [0.03, 2.086, 18.847], [4.099, 3.777, 21.564], [0.269, 8.786, 19.396], [7.6, 9.028, 21.559], [2.478, 6.124, 18.025], [4.099, 9.027, 21.562], [5.867, 0.361, 15.903], [2.348, 9.072, 23.519], [2.35, -0.058, 22.046], [0.601, 6.305, 21.756], [9.351, -0.058, 22.044], [5.851, 1.381, 23.57], [5.85, 3.823, 23.521], [7.651, 0.237, 17.968], [9.377, 5.015, 19.856], [7.601, 2.527, 23.146], [4.101, 1.055, 21.756], [8.142, 4.026, 14.094], [4.1, 6.304, 21.759], [7.599, 3.778, 21.562], [2.348, 3.822, 23.522], [7.588, 6.082, 19.23], [9.351, 5.192, 22.046], [7.576, 9.326, 19.481], [0.815, 1.718, 16.388], [0.887, 7.446, 12.309], [1.976, 1.044, 18.291], [4.281, 3.753, 19.516], [9.35, 3.82, 23.519], [2.428, 9.987, 19.59], [7.324, 4.306, 15.863], [5.851, 9.073, 23.518], [0.557, 3.919, 19.446], [0.943, 3.798, 15.614], [4.101, 2.527, 23.147], [6.831, 0.89, 12.022], [0.103, 0.842, 14.84], [3.217, -0.036, 15.272], [4.146, 3.754, 12.247], [4.464, 8.959, 17.136], [7.417, 9.89, 15.241], [2.687, 9.028, 14.33], [3.662, 7.129, 19.198], [3.964, 0.98, 17.531], [2.654, 1.58, 12.444], [9.425, 1.088, 17.527], [4.095, 7.952, 12.108], [0.899, 5.678, 10.435], [4.234, 4.527, 15.946], [0.192, 7.137, 14.106], [10.172, 3.999, 12.26], [4.391, 8.114, 14.037], [8.302, 1.991, 12.352], [8.848, 9.834, 11.484], [4.168, 1.873, 10.362], [-0.001, 5.393, 14.892]]}, "run_times": ["melt and quench of 2 cells with the learned potential PET-MAD, 64 runs (165 atoms): 4,170 to 7,216 s each on 4 vCPUs (AMD EPYC).", "r²SCAN relaxation, 128 runs (165 atoms): 129 to 1,462 s each on 16 vCPUs (AMD EPYC, Intel Xeon).", "HSE06 single point, 4 runs (165 atoms): 573 to 1,313 s each on 16 vCPUs (AMD EPYC, Intel Xeon)."]}